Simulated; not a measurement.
{"formula": "CaAgP", "space_group": "P-62m", "property": "Seebeck coefficient against doping and temperature", "of": {"carriers": "holes"}, "method": {"name": "Boltzmann equation at a constant relaxation time, on r²SCAN's bands with spin–orbit coupling", "program": "The DFT code and BoltzTraP2 26.3.1", "known_error": "In our tests on six undoped semimetals at 300 K, it had the wrong sign in four, and missed the measured coefficients by 9 to 177 μV/K. In later tests with the DFT code on ScAs and WSi₂, whose bands overlap by over 1 eV, it had the right signs, and missed their small coefficients by up to 7 μV/K. In our tests on 18 doped crystals with gaps under 1 eV in r²SCAN, it missed 76 measured coefficients by 24 μV/K in the median, and nine in ten by under 100."}, "notes": ["BoltzTraP2 interpolated the bands from 90 k-points that symmetry leaves distinct, and misses further points near the edges by about 1 meV.", "Each mass is that of one parabolic band with as many holes and the same conductivity or Seebeck coefficient. Those are of the holes alone, and count the undoped crystal's own among them.", "The values without an axis are for grains of all orientations side by side.", "While one sign of carrier conducts, the coefficient depends on how the relaxation time changes with energy, and not on its length. The second set of values has scattering in proportion to the density of states, which in doped crystals missed measurements by more, nearly always falling short, and sometimes had the wrong sign.", "Doping only moves the Fermi level in the static crystal's bands, which is crude at 10²¹ per cm³. Phonon drag and polarons are left out, and whether the crystal can be so doped or so heated isn't calculated."], "caution": "Some of these results are doubtful; see the notes after them.", "values": {"net_doping_per_cm3": [1e+18, 1e+19, 1e+20, 1e+21], "seebeck_coefficient_microvolt_per_K": {"300 K": [56, 91, 36, null], "600 K": [28, 99, 70, null], "900 K": [20, 71, 99, null]}, "seebeck_coefficient_with_scattering_by_density_of_states_microvolt_per_K": {"300 K": [-32, 28, 10, null], "600 K": [-42, -12, 17, null], "900 K": [-35, -27, 17, null]}, "seebeck_coefficient_by_axis_microvolt_per_K": {"a": {"300 K": [34, 95, 42, null], "600 K": [-25, 81, 80, null], "900 K": [-43, 24, 111, null]}, "c": {"300 K": [64, 89, 34, null], "600 K": [55, 106, 65, null], "900 K": [61, 97, 93, null]}}, "conductivity_over_relaxation_time_1e18_per_ohm_m_s": {"300 K": [1.0, 2.5, 11, null], "600 K": [2.0, 2.6, 10, null], "900 K": [3.0, 3.3, 10, null]}, "conductivity_over_relaxation_time_by_axis_1e18_per_ohm_m_s": {"a": {"300 K": [0.42, 1.0, 5.3, null], "600 K": [1.0, 1.1, 5.2, null], "900 K": [1.8, 1.7, 5.0, null]}, "c": {"300 K": [2.2, 5.6, 22, null], "600 K": [4.0, 5.4, 21, null], "900 K": [5.6, 6.4, 20, null]}}, "undoped_seebeck_coefficient_microvolt_per_K": {"300 K": 15, "600 K": 16, "900 K": 14}, "undoped_seebeck_coefficient_with_scattering_by_density_of_states_microvolt_per_K": {"300 K": -57, "600 K": -44, "900 K": -35}, "undoped_seebeck_coefficient_by_axis_microvolt_per_K": {"a": {"300 K": -13, "600 K": -40, "900 K": -50}, "c": {"300 K": 26, "600 K": 45, "900 K": 56}}, "undoped_conductivity_over_relaxation_time_1e18_per_ohm_m_s": {"300 K": 0.97, "600 K": 2.0, "900 K": 3.0}, "undoped_conductivity_over_relaxation_time_by_axis_1e18_per_ohm_m_s": {"a": {"300 K": 0.41, "600 K": 1.0, "900 K": 1.8}, "c": {"300 K": 2.1, "600 K": 3.9, "900 K": 5.5}}, "undoped_carriers_of_each_sign_per_cm3": {"300 K": 1.3e+18, "600 K": 4.3e+18, "900 K": 9e+18}, "fermi_level_below_the_valence_band_top_eV": {"300 K": [-0.01, 0.06, 0.25, null], "600 K": [-0.03, 0.03, 0.24, null], "900 K": [-0.05, 0.0, 0.22, null]}, "conductivity_mass_in_electron_masses": {"300 K": [0.084, 0.11, 0.26, null], "600 K": [0.14, 0.15, 0.27, null], "900 K": [0.19, 0.2, 0.29, null]}, "seebeck_mass_in_electron_masses": {"300 K": [0.17, 0.17, 0.26, null], "600 K": [0.19, 0.19, 0.26, null], "900 K": [0.21, 0.22, 0.27, null]}, "highest_power_factor_over_relaxation_time_1e10_W_per_m_K2_s": {"300 K": 2.1, "600 K": 5.2, "900 K": 9.9}, "doping_at_that_power_factor_per_cm3": {"300 K": 9e+18, "600 K": 7e+19, "900 K": 1e+20}, "seebeck_coefficient_at_that_power_factor_microvolt_per_K": {"300 K": 96, "600 K": 82, "900 K": 92}, "with_a_coefficient_of_at_least_100_microvolt_per_K": {"highest_power_factor_over_relaxation_time_1e10_W_per_m_K2_s": {"300 K": 2.1, "600 K": 5.0, "900 K": 9.8}, "doping_at_that_power_factor_per_cm3": {"300 K": 7e+18, "600 K": 3e+19, "900 K": 1e+20}, "seebeck_coefficient_at_that_power_factor_microvolt_per_K": {"300 K": 100, "600 K": 101, "900 K": 100}}, "gap_of_these_bands_eV": 0.02}, "structure": {"cell": {"a": 7.031, "c": 4.184}, "sites": [["Ca", "3f", 0.4119, 0, 0], ["Ag", "3g", 0.7482, 0, 0.5], ["P", "1a", 0, 0, 0], ["P", "2d", "1/3", "2/3", 0.5]], "relaxed_in": "r²SCAN", "starting_structure": "a measured one from the Crystallography Open Database"}, "ground_state": {"method": "r²SCAN", "program": "dft", "energy_above_hull_meV_per_atom": 0, "magnetic_order": "none"}, "notes_on_the_results": {"notes": ["The undoped crystal's own electrons and holes change the coefficient by 10 μV/K or more up to 10¹⁸ per cm³ at 300 K, up to 10¹⁹ at 600 K and up to 10¹⁹ at 900 K, and the second set's often at heavier doping and lower temperature too. Those values hang on the gap, and on giving electrons and holes the same relaxation time. r²SCAN usually makes a gap too narrow. HSE06 gives these bands a gap of 0.18 eV.", "The bands have a gap of 0.02 eV, against a gap or overlap of under 0.05 eV without spin–orbit coupling. A narrow gap or an overlap can change much with the method, and these results with it.", "Within 0.3 eV of their top, the valence bands have maxima at a point near k = (0.05, 0.02, 0) (one valley). Here k is in the reciprocal axes of the conventional cell. Valleys with a barrier of under 15 meV between them count as one.", "If the real crystal has a gap, even HSE06 may leave it too narrow or closed, since the structure was relaxed without one, which can move the bonds that set it.", "The undoped values hang on the gap, and the coefficient above all on the assumption that electrons and holes have the same relaxation time. At 300, 600 and 900 K the two sets disagree even in its sign, so the bands alone don't settle it.", "A null Seebeck coefficient at one doping is where the Fermi level would lie over 0.5 eV beyond the gap, which wasn't calculated.", "The highest power factor is sought among the dopings of 10¹⁷ to 10²¹ per cm³ that give the coefficient the carriers' own sign, and leave the Fermi level within 0.5 eV of the gap. At 300, 600 and 900 K its coefficient is under 100 μV/K in size, so the carriers' own conduction of heat would leave a poor thermoelectric.", "The remaining notes are on the crystal's structure and ground state.", "The ground state's bands, in r²SCAN, touch or overlap only slightly, and that functional can close a real gap."]}, "run_times": {"this_property": ["r²SCAN+SOC single point with band energies, 4 runs (9 atoms, 112 k-points): from 13 s (bands at 20 k-points) to 24 s (bands at 48 k-points) on 16 vCPUs (AMD EPYC), summing to 65 s.", "BoltzTraP2, band interpolation and Boltzmann transport (9 atoms, 12 bands, 90 irreducible k-points): 10 s on 4 vCPUs (AMD EPYC).", "BoltzTraP2, band interpolation and search for valleys (9 atoms, 12 bands, 90 irreducible k-points): 7 s on 4 vCPUs (AMD EPYC).", "Together these used 18 vCPU-minutes."]}}